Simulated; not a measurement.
{"formula": "Hf2ZrC3", "space_group": "P-3m1", "property": "surface energy and work function", "of": {"face": "(1 0 -1 2)", "termination": "Hf2ZrC3, with Hf2ZrC3 at 2.33 Å beneath it as cut"}, "method": {"name": "r²SCAN on a slab", "program": "dft", "known_error": "In our r²SCAN tests, work functions were 0.2 eV too low on average and up to 0.7 (37 faces of 16 crystals), and five elements' mean surface energies within 21% of measurement; compounds' are untested."}, "notes": ["The surface stress is rough: in our test on one face of a metal, it went from 0.8 to 1.9 N/m with the mesh and the thickness.", "The cut breaks 12.3 Hf–C (2.32 to 2.33 Å) and 6.1 Zr–C (2.35 Å) bonds per nm², for the two new faces together.", "The slab is bare and stoichiometric. A learned potential (PET-OMat) chose its cut and starting positions, from which r²SCAN relaxed it. A reconstruction may have been missed, and no other thickness was tried.", "The values leave out spin–orbit coupling."], "structure": {"cell": {"a": 3.298, "c": 8.08}, "sites": [["Hf", "2d", "1/3", "2/3", 0.3346], ["Zr", "1a", 0, 0, 0], ["C", "1b", 0, 0, 0.5], ["C", "2d", "1/3", "2/3", 0.8301]], "relaxed_in": "r²SCAN", "starting_structure": "a calculated one from the Open Quantum Materials Database", "slab": {"atoms": 30, "thickness_A": 11.7, "surface_cell": {"a": 3.3, "b": 9.9, "gamma": 90.0}}}, "values": {"surface_energy_J_per_m2": 1.82, "work_function_eV": 4.1, "tensile_surface_stress_averaged_over_directions_N_per_m": 3.1, "outer_atoms_move_out_from_slab_middle_A": {"C": -0.01, "Hf": -0.1, "Zr": -0.06}}, "ground_state": {"method": "r²SCAN", "program": "dft", "energy_above_hull_meV_per_atom": 3, "magnetic_order": "none"}, "run_times": {"this_property": ["The learned potential PET-OMat, first guess at the structure, which DFT may not use (6 atoms): 12 s on 4 vCPUs (AMD EPYC).", "The learned potential PET-OMat, screening and relaxations of candidate slabs, 3 runs (at most 112 atoms): from 30 s (1 face) to 2.2 min (14 faces) on 16 vCPUs (AMD EPYC), summing to 3.4 min.", "r²SCAN relaxation in a fixed cell (30 atoms, 44 k-points, cell with vacuum, 4 steps): 30 s on 16 vCPUs (AMD EPYC).", "r²SCAN single point (30 atoms, 102 k-points, cell with vacuum): 64 s on 16 vCPUs (Intel Xeon).", "r²SCAN single point (6 atoms, 2,856 k-points): 2.5 min on 4 vCPUs (Intel Xeon Platinum 8259CL).", "r²SCAN relaxation in a fixed cell, 3 runs (cell with vacuum): from 36 s (24 atoms, 77 k-points, 6 steps) to 2.0 min (60 atoms, 30 k-points, 6 steps) on 16 vCPUs (AMD EPYC), summing to 3.2 min.", "r²SCAN single point, 5 runs: from 39 s (24 atoms, 170 k-points, cell with vacuum) to 2.4 min (60 atoms, 63 k-points, cell with vacuum) on 16 vCPUs, summing to 5.7 min.", "r²SCAN single point (6 atoms, 2,737 k-points): 81 s on 4 vCPUs (AMD EPYC).", "Together these used 4.0 vCPU-hours.", "These runs were for 4 cuts of its faces together."]}}